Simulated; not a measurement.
{"material": "an amorphous solid of 100.0% C by atoms, at 3.4 g/cm³", "nominal_atomic_percent": {"C": 100.0}, "how_its_cells_were_made": "Learned potentials (NEPs) cooled 6 melts of about 100 atoms (starting temperature 6000 to 6500 K) at 53 to 230 K/ps, at the stated density. Of several coolings of each, the amorphous one of lowest energy was annealed by the learned potential PET-MAD. The amorphous ones were 6 from NEP89. VASP, in r²SCAN+rVV10 without spin, then relaxed each glass's atoms at 0 K. Springs hindered gas molecules from forming while it was hot. The density is an input. So fast a quench leaves far more dangling bonds than a real film has, and the composition may really crystallise or unmix.", "cell": "Number 2 of 6. One cell's values scatter about the glass's.", "atoms_in_the_cell": {"C": 100}, "structure": {"method": "A learned potential's quench, last relaxed in r²SCAN+rVV10 by our DFT code.", "cubic_cell_side_angstrom": 8.371, "positions_angstrom": {"C": [[7.9, 3.01, 7.23], [2.77, 7.74, 4.68], [7.29, 6.23, 0.92], [1.63, 2.27, 7.83], [3.74, 4.53, 6.89], [5.54, 6.55, 3.71], [4.91, 2.73, 2.31], [2.29, 0.38, 2.31], [0.34, 1.07, 4.23], [7.04, 2.01, 1.29], [4.17, 1.6, 2.2], [5.72, 4.32, 0.78], [3.24, 1.19, 3.16], [8.35, 8.26, 2.13], [1.4, 3.65, 5.82], [4.81, 2.31, 5.01], [7.73, 1.85, 8.31], [6.74, 5.07, 1.74], [0.78, 1.25, 0.22], [4.78, 7.46, 2.85], [0.47, 8.02, 3.61], [5.49, 2.97, 3.69], [4.23, 4.62, 1.0], [7.75, 2.85, 2.26], [7.3, 5.57, 7.83], [1.91, 7.63, 3.4], [6.41, 0.49, 4.85], [3.19, 5.2, 4.75], [2.59, 6.31, 5.5], [0.83, 2.48, 6.59], [2.95, 3.91, 5.69], [6.91, 0.9, 7.41], [6.27, 7.29, 0.59], [0.92, 4.77, 3.68], [4.71, 5.4, 4.49], [5.1, 4.42, 3.46], [0.95, 4.8, 6.59], [6.95, 2.65, 3.61], [1.16, 2.28, 3.78], [0.75, 4.67, 2.18], [1.05, 8.36, 7.91], [8.02, 7.12, 4.52], [6.28, 5.28, 3.18], [7.25, 1.19, 5.99], [1.55, 5.94, 0.27], [2.58, 7.96, 8.22], [0.06, 5.67, 4.51], [4.56, 0.69, 1.2], [0.32, 1.17, 5.78], [4.97, 1.8, 0.21], [3.79, 2.46, 8.23], [1.02, 5.97, 5.75], [1.68, 3.51, 1.78], [3.42, 6.13, 6.78], [1.94, 3.6, 0.24], [5.9, 5.05, 7.88], [4.13, 4.02, 2.35], [2.92, 1.76, 7.55], [6.5, 7.34, 4.7], [5.5, 1.4, 7.3], [7.15, 1.19, 3.7], [4.0, 6.1, 0.72], [6.09, 6.64, 6.0], [4.93, 0.76, 5.05], [0.17, 7.15, 6.0], [7.11, 7.92, 7.86], [7.86, 4.2, 1.82], [0.68, 3.51, 4.5], [2.81, 6.49, 8.12], [5.71, 8.18, 1.76], [3.38, 2.65, 5.08], [3.19, 0.45, 7.0], [7.02, 2.71, 6.02], [2.33, 0.16, 5.84], [7.08, 4.87, 4.59], [1.26, 5.98, 1.7], [5.2, 6.48, 8.22], [1.02, 1.01, 1.72], [2.79, 3.73, 2.82], [4.63, 0.29, 6.59], [4.02, 0.07, 4.0], [5.81, 5.22, 5.53], [2.41, 5.04, 3.52], [5.57, 2.78, 6.3], [2.66, 2.4, 3.82], [8.19, 4.47, 7.51], [7.53, 3.43, 4.73], [5.77, 2.74, 1.07], [3.43, 3.86, 8.31], [1.18, 4.71, 8.02], [4.84, 7.07, 6.82], [6.97, 0.64, 2.2], [2.38, 6.36, 2.65], [7.33, 6.82, 6.9], [3.21, 8.22, 1.22], [0.95, 8.36, 6.41], [0.17, 6.9, 1.38], [0.81, 2.37, 2.35], [3.65, 6.92, 1.92], [5.27, 4.32, 6.67]]}}, "density": {"method": "It's an input.", "g_per_cm3": 3.4}, "pressure": {"method": "The static pressure at that density, in r²SCAN+rVV10 by our DFT code.", "known_error": "It was within 1.5 GPa of VASP's in 19 films. It depends on the quench, and isn't a prediction of a deposited film's stress.", "caution": "Some of these results are doubtful; see the notes after them.", "gpa": 15.0, "notes_on_the_results": {"caution": ["At this density the quenched network is strongly compressed, so the values below aren't those of a film that is free of stress."]}}, "thermal_conductivity": {"method": "Calculated by the harmonic theory of Allen and Feldman, in r²SCAN+rVV10 without spin, by our plane-wave PAW DFT code. That relaxed the cell's atoms again at its volume, to 0.003 eV/Å, and found its force constants by perturbation theory, at 500 eV and the k-point (¼, ¼, ¼). They were interpolated to 4×4×4 wavevectors. The long-ranged forces of the Born charges are left out in this cell, where the filled and empty levels at that k-point, which may be a defect's, lie within 0.5 eV, and the levels there are smeared by 0.05 eV. A mode's diffusivity sums its couplings to the others by the heat flux, and we gave that sum's delta function a Gaussian's standard deviation of 3.2 meV, which is four spacings of the lower half of the modes. The modes have Bose–Einstein statistics, and the structure is frozen at every temperature. Anharmonicity, the long free paths of sound waves, any electrons' heat and a film's interfaces are left out.", "known_error": "It failed its check, and can read far too low. For 17 films of silicon nitride, silicon and carbon at room temperature, it gave a median 0.7 of the measured value, and 0.4 to 1.0 for eight in ten. It told them apart no better than one constant does. Hydrogenated silicon came out at a third of the measured value, and a bulk diamond-like carbon at under a tenth. Three carbon films read 0.8 to 1.5 at room temperature, and 0.4 to 0.9 at 100 K.", "cautions": ["Some of these results are doubtful; see the notes after them."], "at_300_k_w_per_m_k": 2.7, "along_x_y_and_z_at_300_k_w_per_m_k": [2.72, 2.75, 2.62], "by_temperature_w_per_m_k": {"100 K": 0.474, "150 K": 1.01, "200 K": 1.6, "250 K": 2.18, "300 K": 2.7, "400 K": 3.5, "500 K": 4.06, "600 K": 4.43}, "notes_on_the_results": {"cautions": ["In this cell, halving or doubling the Gaussian changes the value at 300 K by 21%.", "In this cell, halving or doubling the Gaussian changes the value at 100 K by 58%."]}}, "run_times": ["r²SCAN+rVV10 relaxation, perturbation theory and Allen–Feldman sums in our DFT code (100 atoms): 303 s on 16 vCPUs (AMD EPYC)."]}